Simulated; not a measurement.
{"formula": "Hf", "space_group": "P6_3/mmc", "property": "sound speeds, the Debye temperature, and rough estimates of the thermal conductivity", "method": {"name": "Christoffel's equation for sound, starting from the crystal as relaxed in rev-vdW-DF2", "program": "VASP 6.6.1", "run_in": "rev-vdW-DF2", "by_quantity": ["Debye temperature, longitudinal speed of sound, transverse speed of sound: rev-vdW-DF2, from the elastic constants"], "in_general": "The elastic constants, from strained cells in the ground state's own method, give the speeds and the Debye temperature. Cahill's model gives the conductivity of a glass, and Slack's formula a rough one for the crystal, with no scattering calculated and the anharmonicity guessed from Poisson's ratio. In our test on 51 measured crystals, with r²SCAN's elastic constants, Slack's was typically off by a factor of 2.6, either way. The ground state's own program gives the stresses. Our own scripts fit the elastic constants to them, and apply the published formulas."}, "structure": {"cell": {"a": 3.173, "c": 5.02}, "sites": [["Hf", "2c", "1/3", "2/3", 0.25]], "relaxed_in": "rev-vdW-DF2", "starting_structure": "a measured one from the Crystallography Open Database"}, "values": {"longitudinal_sound_speed_of_a_polycrystal_in_km/s": 3.71, "shear_sound_speed_of_a_polycrystal_in_km/s": 2.02, "Debye_mean_of_the_sound_speeds_in_km/s": 2.25, "highest_sound_speed_in_any_direction_in_km/s": 3.87, "lowest_sound_speed_in_any_direction_in_km/s": 1.93, "acoustic_impedance_of_a_polycrystal_in_MRayl": 50.3, "Debye_temperature_from_the_elastic_constants_in_K": 239, "least_lattice_thermal_conductivity_at_300_K_by_Cahill's_model_in_W/(m_K)": 0.53, "lattice_thermal_conductivity_at_300_K_by_Slack's_formula_in_W/(m_K)": null}, "notes_on_the_results": {"notes": ["Sound, from the elastic constants by VASP's rev-vdW-DF2: in a polycrystal 3.71 km/s lengthwise and 2.02 in shear, from a bulk modulus of 113 GPa, a shear modulus of 55.0 GPa and a density of 13.55 g/cm³. Its acoustic impedance is 50.3 MRayl.", "The three waves' speeds in km/s are 3.72, 2.04 and 1.93 along a; 3.87, 1.93 and 1.93 along c. Over all directions they range from 1.93 to 3.87.", "Debye temperature: 239 K, from a mean speed of 2.25 km/s, which is over the single crystal's directions and weights the slowest waves most.", "Cahill's model gives 0.53 W/(m K) at 300 K for the conductivity that its lattice would have as a glass, which is roughly the least that it could have.", "In rev-vdW-DF2 it is a metal, whose electrons carry and scatter heat, so Slack's estimate is left out."]}, "run_times": {"this_calculation": ["The learned potential PET-OMat, finite-difference Hessian to precondition DFT's relaxation, 4 runs (2 atoms): 1 to 10 s each on 4 vCPUs (AMD EPYC), summing to 22 s.", "VASP, rev-vdW-DF2 relaxation in a fixed cell for the elastic constants, 4 runs (2 atoms, 10,816 k-points): from 51 s (1 step) to 8.7 min (3 steps) on 16 vCPUs, summing to 18 min.", "Together these used 4.9 vCPU-hours."]}}